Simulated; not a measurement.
{"formula": "Hf2ON2", "space_group": "C2/m", "property": "spin–orbit splittings at the band edges", "method": {"name": "r²SCAN with spin–orbit coupling", "program": "dft", "known_error": "In our tests on 11 semiconductors with no atom heavier than tellurium, r²SCAN's split-off energies were typically 5% under the measured ones (in Carrier and Wei, arXiv:cond-mat/0403409), while its gaps are usually too narrow, and its spin splittings have had only one test against measurement (Sakano et al., arXiv:1205.3005)."}, "notes": ["The bands, and so the gap, were made self-consistent with spin–orbit coupling, with no atom moved.", "The crystal has an inversion, which with time reversal keeps every level twofold, so no band's spins are split.", "Coordinates of k are in the reciprocal axes of the conventional cell.", "The remaining notes are on the crystal's structure and ground state.", "The gap in r²SCAN is typically 20 to 30% too narrow, by our tests."], "values": {"r²SCAN_gap_without_the_coupling_eV": 2.15, "r²SCAN_gap_with_the_coupling_eV": 2.13, "valence_top_at": "zone-boundary point k = (0, 0, 0.5)", "conduction_bottom_at": "near k = (1, 0.17, 0)", "valence_spin_splitting_meV": 0, "valence_spin_splitting_coefficient_α_eV_Å": 0, "conduction_spin_splitting_meV": 0, "conduction_spin_splitting_coefficient_α_eV_Å": 0}, "structure": {"cell": {"a": 10.433, "b": 4.249, "c": 6.736, "beta": 115.42}, "sites": [["Hf", "4i", 0.0228, 0, 0.28], ["Hf", "4i", 0.3267, 0, 0.9079], ["O", "4i", 0.1384, 0, 0.6175], ["N", "4i", 0.1588, 0, 0.0505], ["N", "4i", 0.4712, 0, 0.7721]], "relaxed_in": "r²SCAN", "starting_structure": "a calculated one from the Alexandria database"}, "ground_state": {"method": "r²SCAN", "program": "dft", "energy_above_hull_meV_per_atom": 78, "magnetic_order": "none"}, "notes_on_the_results": {"notes": ["Without the coupling, neither edge is a threefold level that lies clear of the other bands, so no split-off energy is given.", "The remaining notes are on the crystal's structure and ground state.", "The crystal lies 78 meV per atom above another structure of this formula, one from the Materials Project in space group P1."]}, "run_times": {"this_property": ["r²SCAN+SOC single point with band energies (10 atoms, 72 k-points, with a search for the band edges over many further k-points): 14 s on 16 vCPUs (AMD EPYC)."]}}